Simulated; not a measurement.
{"molecule": "Ru(NMe2)2", "what": "The cross section and rate for the ionisation of bis(dimethylamido)ruthenium by electrons, with its polarisability, in the gas", "formula": "C4H12N2Ru", "ligands": {"NMe2": "dimethylamido"}, "about": "Each species is calculated as one molecule in vacuum, in its lowest form found. Molecules are chosen to fill series, and some have never been made.", "series": ["The ions of M(NMe2)2, in the gas", "The ions of RuX2, in the gas", "The ions of Ru(NMe2)ₙ, in the gas"], "method": {"structure": "The lowest form found of the neutral, a triplet, from starts that the learned potential OrbMol-v2 proposed. It was relaxed in ωB97X-D3(BJ), in PySCF.", "cross_section": "The binary-encounter-Bethe (BEB) model of Kim and Rudd (Phys. Rev. A 50, 3954), a formula with no fitted constant, on the binding and kinetic energies of Hartree–Fock orbitals from PySCF 2.15.1. Those are in def2-TZVP. The level with the largest share (79%) of the orbital that ωB97X-D3(BJ)'s ion lacks is moved to ωB97M-V's vertical ionisation energy, as is any that lies above that, and the others keep Hartree–Fock's energies, which are often too deep. The rates depend strongly on those levels, so they're rougher than the peak. It's the total over all the ions that a collision gives, but leaves out excitation followed by autoionisation. Orbitals of like energies are listed together. Atoms beyond Ne have that basis uncontracted, and SBKJC core potentials, after Huo and Kim (Chem. Phys. Lett. 319, 576). Ionisation from those cores is left out.", "on_G₀W₀'s_levels": "The same sum, on ωB97X-D3(BJ)'s orbitals in that basis, with their binding energies from PySCF's G₀W₀ (density-fitted, by analytic continuation), and with no level moved. Each estimates a band of the photoelectron spectrum, without spin–orbit coupling, though beyond about 20 eV a real band often breaks up into satellites. Levels that DFT puts deeper than 40 eV only keep DFT's energies, and are marked so. A level's make-up is Löwdin's, in the free atoms' orbitals. Each spin has levels of its own, which only roughly stand for the ion's multiplets.", "dipole_and_polarisability": "ωB97M-V without its VV10 term, in PySCF, with all electrons in x2c-TZVPPall and diffuse functions. The polarisability is the electronic part alone, from the dipole in small static fields."}, "checks_against_measurements": ["On 1 measured peak cross section of a transition metal's compound, BEB on Hartree–Fock's levels is off by 0.30 Å² (2.0%), but that is too few to judge. BEB on G₀W₀'s levels is off by 9.7%.", "The rates, and the cross sections away from the peak, aren't checked.", "On 23 measured first photoelectron bands of transition metals' compounds (mostly closed shells), G₀W₀ is off by a mean of 0.25 eV (2.6%) and at most 0.7 eV, which passes the limit of 5% that was set beforehand. Their deeper levels aren't checked.", "On 16 measured polarisabilities (of hydrides, halides, three metallocenes and OsO4), ωB97M-V is off by a mean of 0.31 Å³ (3.6%), which passes the limit of 6% that was set beforehand, as do its trends. It had no case like this one, so this counts as unchecked."], "vertical_ionisation_energy_eV": {"ωB97M-V": 6.59, "PBE0-D3(BJ)": 6.51, "r²SCAN-D4": 6.43, "B2GP-PLYP-D3(BJ)": 6.38, "CCSD(T)": 6.44}, "Hartree–Fock_orbitals_[binding_eV,kinetic_eV,electrons]": [[7.7, 44.2, 1, "moved to the ionisation energy"], [8.5, 45.3, 1], [9.3, 41.2, 2], [9.5, 41.3, 1], [9.6, 69.7, 1], [9.9, 68.6, 1], [10.6, 69.9, 1], [11.0, 67.5, 1], [12.4, 45.8, 2], [12.6, 64.0, 1], [13.0, 40.7, 1], [13.7, 33.3, 4], [14.1, 44.1, 1], [14.4, 27.4, 4], [16.1, 35.0, 4], [16.5, 26.1, 4], [16.8, 30.2, 3], [17.2, 32.8, 1], [22.2, 40.5, 4], [25.5, 36.8, 4], [31.7, 47.5, 4], [57.7, 60.1, 3], [61.3, 59.8, 3], [85.4, 37.3, 1], [88.4, 37.2, 1], [305.8, 436.0, 8], [422.6, 601.9, 4]], "BEB_cross_section_Å²": {"8 eV": 0.202, "10 eV": 0.733, "12 eV": 1.77, "15 eV": 3.77, "20 eV": 8.21, "30 eV": 14.8, "50 eV": 20.2, "70 eV": 21.5, "100 eV": 21.0, "200 eV": 16.9, "500 eV": 10.0, "1000 eV": 6.09}, "its_peak": {"eV": 76, "Å²": 21.5}, "BEB_rate_coefficient_for_Maxwellian_electrons_m³_per_s": {"kT = 2 eV": {"value": 1e-15, "with_the_methods'_highest_and_lowest_ionisation_energies": [1e-15, 1.1e-15]}, "kT = 3 eV": {"value": 6.1e-15, "with_the_methods'_highest_and_lowest_ionisation_energies": [6.1e-15, 6.3e-15]}, "kT = 5 eV": {"value": 3.3e-14, "with_the_methods'_highest_and_lowest_ionisation_energies": [3.3e-14, 3.3e-14]}, "kT = 10 eV": {"value": 1.5e-13, "with_the_methods'_highest_and_lowest_ionisation_energies": [1.5e-13, 1.6e-13]}}, "on_G₀W₀'s_levels": {"G₀W₀_levels_[binding_eV,kinetic_eV,electrons,make-up]": [[6.6, 44.1, 1, "34% Ru 5s, 33% Ru 4d"], [7.0, 67.0, 2, "96% Ru 4d"], [7.4, 51.7, 1, "45% N 2p, 36% Ru 4d"], [7.8, 68.7, 1, "92% Ru 4d"], [8.0, 66.1, 1, "98% Ru 4d"], [8.4, 43.1, 2, "64% N 2p"], [8.8, 43.8, 1, "64% N 2p"], [9.5, 57.2, 1, "70% Ru 4d"], [11.4, 48.0, 2, "35% N 2p, 22% Ru 4d"], [11.9, 42.7, 1, "33% N 2p, 25% C 2p"], [12.4, 44.4, 1, "28% Ru 4d, 26% C 2p"], [12.9, 33.7, 4, "53% C 2p, 34% H 1s"], [13.6, 28.0, 4, "59% C 2p, 38% H 1s"], [14.9, 35.9, 4, "46% C 2p, 29% N 2p"], [15.2, 26.5, 4, "52% C 2p, 26% H 1s"], [15.5, 31.0, 4, "45% C 2p, 23% N 2p"], [19.7, 41.6, 4, "31% H 1s, 22% C 2s"], [22.6, 38.1, 4, "48% C 2s, 31% H 1s"], [27.0, 48.3, 4, "43% N 2s, 26% C 2s"], [51.1, 60.6, 2, "100% Ru 4p", "DFT's"], [52.0, 59.8, 2, "98% Ru 4p", "DFT's"], [53.0, 60.2, 2, "98% Ru 4p", "DFT's"], [75.5, 37.4, 2, "97% Ru 4s", "DFT's"], [279.9, 435.5, 8, "99% C 1s", "DFT's"], [391.9, 601.4, 4, "100% N 1s", "DFT's"]], "BEB_cross_section_Å²": {"8 eV": 0.445, "10 eV": 1.93, "12 eV": 3.54, "15 eV": 6.37, "20 eV": 11.9, "30 eV": 19.3, "50 eV": 25.0, "70 eV": 26.1, "100 eV": 25.2, "200 eV": 19.9, "500 eV": 11.7, "1000 eV": 7.06}, "its_peak": {"eV": 70, "Å²": 26.1}, "BEB_rate_coefficient_for_Maxwellian_electrons_m³_per_s": {"kT = 2 eV": 2.1e-15, "kT = 3 eV": 1.1e-14, "kT = 5 eV": 5.1e-14, "kT = 10 eV": 2.1e-13}, "agreement": "Its first level, at 6.56 eV, is 1% below ωB97M-V's vertical ionisation energy without its spin–orbit shift. Its peak is 21% above that on Hartree–Fock's levels, and its rate at kT = 3 eV is 79% above theirs."}, "in_ωB97M-V": {"dipole_moment_D": 0.83, "mean_polarisability_Å³": 18.4}, "atoms_in_ωB97X-D3(BJ)_Å": "Ru 0.000 0.000 0.000; C -2.778 0.392 -0.791; N -1.692 0.792 0.086; C -1.898 2.116 0.647; H -2.930 1.115 -1.617; H -3.730 0.320 -0.232; H -2.568 -0.596 -1.229; H -2.802 2.137 1.285; H -2.027 2.883 -0.141; H -1.038 2.402 1.272; C 1.385 -0.267 -2.550; N 1.389 0.303 -1.214; C 2.270 1.453 -1.111; H 1.097 0.479 -3.317; H 2.388 -0.651 -2.819; H 0.677 -1.109 -2.602; H 2.217 1.883 -0.099; H 3.321 1.163 -1.301; H 2.004 2.244 -1.841", "run_times": ["ωB97X-D3(BJ) relaxations of a neutral species, with its vibrations, and its single points in four functionals and with spin–orbit coupling, and its ions at that structure, its Hartree–Fock orbitals and its dipole in small fields, in PySCF (19 atoms): 2,521 s on 8 vCPUs (Intel Xeon).", "ωB97X-D3(BJ) single points of a neutral and its cation, with the neutral's Hartree–Fock orbitals and G0W0 levels, in PySCF (19 atoms): 192 s on 8 vCPUs (Intel Xeon)."]}